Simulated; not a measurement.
{"material": "Zr₃Ga₂ on diamond(001)", "family": "contacts to diamond", "design": {"semiconductor": "diamond", "face": "(001)", "contact": "Zr3Ga2", "termination": null}, "name": "Zr₃Ga₂ on diamond(001)", "semiconductor": "diamond", "semiconductor_face": "(001)", "contact": "Zr3Ga2", "contact_structure": "relaxed from COD 1522710", "contact_space_group": "P4/mbm", "spin": "none, so any magnetic order is left out", "terminating_element": null, "segregated_element": null, "method": "Periodic cells of alternating semiconductor and contact, each with two interfaces and its own orientation of the contact, which takes the strain. The learned potential PET-MAD chose each cell's endings and arrangement. Our DFT code then relaxed all but the semiconductor's middle in r²SCAN (PAW, 480 eV). A barrier joins r²SCAN's Fermi level to the bulk's HSE06 band edges through the electrostatic potential in that middle, with spin–orbit coupling in the valence edge. It and the interface energy are means of the cell's two interfaces. The interface energy is against the bulk semiconductor and the strained contact, whose strain energy is the learned potential's, at the chemical potentials given, which are in the middle of any range that is left free, and against the pure element for any added atoms. That with no reservoir has each cell at the potentials that favour it least, of those that the two crystals allow. A relaxation has settled once its forces are under 0.12 eV/Å and the next step promises under 0.03 eV, or once they are under 0.35 eV/Å and two steps have gained under 0.03 eV.", "check_against_measurements": {"summary": "This method failed its comparison with measurements on such contacts. Against published hole barriers of 38 contacts on bare or terminated diamond, it was 0.62 eV off (root mean square), and 0.31 eV too high on average. The difference between two contacts or terminations was 0.66 eV off, which ties with the 0.67 eV of predicting none. Compounds and interface energies are unchecked. That comparison came before terminated faces were made to keep their order, and a rerun of most of those cases was no better. The calculated gap is 5.30 eV, against a measured 5.47 (as quoted by Baumann and Nemanich, Journal of Applied Physics 83, 2072, 1998). So these values are this method's, and aren't known to be a real contact's.", "properties": {}}, "notes": ["every interface is clean and at 0 K; the search lets the outer 3 to 4 Å of each crystal mix, which for a reactive metal can take up most or all of the contact, as that may be only 11 Å thick", "the search is short and can miss the lowest arrangement, and the barriers have no image lowering or band bending", "the k-mesh is shifted to leave out the zone's centre, so states at a band's very edge aren't sampled; a negative barrier means that the Fermi level lies in the band, and its size is rough", "VASP supplied the band edges' small steps from the k-mesh to the true extrema, and the spin–orbit shift"], "caution": "Some of these results are doubtful; see the notes after them.", "electron_barrier_eV": 3.85, "hole_barrier_eV": 1.44, "hse06_band_gap_eV": 5.3, "interface_energy_J_per_m2": 3.12, "interface_energy_with_no_reservoir_J_per_m2": 3.45, "values_are": "means over the cells", "cells_without_a_result": 0, "barrier_standard_error_eV": 0.1, "barrier_standard_error_is": "from the 0.14 eV by which such a contact's cells usually scatter", "chemical_potentials_against_the_elements_eV": {"C": 0.0, "Zr": -0.52, "Ga": -0.78}, "cells": [{"contact_face": "(001)", "contact_strains_percent": [-2.9, -2.9], "area_angstrom2": 50.7, "formula": "C160Ga12Zr22", "electron_barrier_eV": 3.77, "hole_barrier_eV": 1.53, "interface_energy_J_per_m2": 2.9, "k_mesh": [4, 4, 1], "largest_force_eV_per_angstrom": 0.304, "relaxation_settled": true, "thickest_mixed_layer_angstrom": 0.0, "contact_atoms": 34, "contact_atoms_over_3.6_angstrom_from_the_semiconductors": 26, "structure_from_the_learned_potential": {"lattice_angstrom": [[5.035, 5.035, 0.0], [-5.035, 5.035, 0.0], [3.78, -0.003, 31.82]], "species": ["Zr", "Zr", "Ga", "Ga", "Ga", "Ga", "Zr", "Zr", "Zr", "Zr", "C", "C", "C", "C", "C", "C", "C", "C", "C", "C", "C", "C", "C", "C", "C", "C", "C", "C", "C", "C", "C", "C", "C", "C", "C", "C", "C", "C", "C", "C", "C", "C", "C", "C", "C", "C", "C", "C", "C", "C", "C", "C", "C", "C", "C", "C", "C", "C", "C", "C", "C", "C", "C", "C", "C", "C", "C", "C", "C", "C", "C", "C", "C", "C", "C", "C", "C", "C", "C", "C", "C", "C", "C", "C", "C", "C", "C", "C", "C", "C", "C", "C", "C", "C", "C", "C", "C", "C", "C", "C", "C", "C", "C", "C", "C", "C", "C", "C", "C", "C", "C", "C", "C", "C", "C", "C", "C", "C", "C", "C", "C", "C", "C", "C", "C", "C", "C", "C", "C", "C", "C", "C", "C", "C", "C", "C", "C", "C", "C", "C", "C", "C", "C", "C", "C", "C", "C", "C", "C", "C", "C", "C", "C", "C", "C", "C", "C", "C", "C", "C", "C", "C", "C", "C", "C", "C", "C", "C", "C", "C", "Zr", "Zr", "Zr", "Zr", "Ga", "Ga", "Ga", "Ga", "Zr", "Zr", "Zr", "Zr", "Zr", "Zr", "Ga", "Ga", "Ga", "Ga", "Zr", "Zr", "Zr", "Zr", "Zr", "Zr"], "cartesian_positions_angstrom": [[-2.518, 5.035, -12.686], [2.516, 5.034, -12.688], [-1.185, 7.554, -12.494], [1.188, 7.554, -12.489], [0.001, 3.741, -12.48], [0.0, 1.294, -12.483], [1.921, 2.516, -10.616], [-1.917, 2.513, -10.62], [0.005, 5.523, -10.395], [0.001, 9.594, -10.388], [-1.678, 6.302, -8.868], [1.682, 6.305, -8.869], [-3.349, 3.769, -8.872], [3.35, 3.768, -8.863], [-1.671, 3.799, -8.833], [1.667, 3.802, -8.835], [-3.363, 6.27, -8.831], [3.366, 6.272, -8.83], [1.354, 5.043, -8.034], [1.351, 7.558, -8.03], [-1.353, 5.037, -8.034], [-1.352, 7.551, -8.032], [-3.684, 5.031, -8.031], [3.688, 5.032, -8.028], [-1.34, 2.517, -8.012], [1.337, 2.519, -8.019], [-0.002, 2.523, -7.211], [-0.001, 7.548, -7.21], [0.003, 10.075, -7.194], [0.002, 5.03, -7.203], [-2.515, 7.555, -7.028], [2.511, 7.555, -7.024], [-2.516, 5.033, -7.023], [2.52, 5.038, -7.021], [0.001, 1.267, -6.282], [0.002, 6.283, -6.287], [0.005, 3.776, -6.276], [-0.002, 8.809, -6.287], [-2.524, 6.294, -6.178], [2.52, 3.781, -6.178], [-2.519, 3.777, -6.175], [2.523, 6.295, -6.174], [1.242, 6.297, -5.339], [-1.241, 1.256, -5.333], [-1.244, 6.294, -5.343], [1.24, 8.812, -5.335], [1.253, 3.778, -5.336], [-1.242, 8.812, -5.337], [-1.247, 3.778, -5.336], [1.244, 1.257, -5.335], [-1.248, 7.554, -4.457], [-1.245, 5.04, -4.453], [1.247, 7.553, -4.449], [1.247, 5.036, -4.452], [1.242, 2.515, -4.455], [-3.791, 5.038, -4.452], [3.791, 5.031, -4.45], [-1.24, 2.519, -4.452], [0.0, 0.0, -3.561], [0.0, 2.518, -3.561], [-2.518, 2.518, -3.561], [-2.518, 5.036, -3.561], [2.518, 2.518, -3.561], [2.518, 5.036, -3.561], [0.0, 5.036, -3.561], [0.0, 7.553, -3.561], [0.0, 1.259, -2.67], [0.0, 3.777, -2.67], [-2.518, 3.777, -2.67], [-2.518, 6.294, -2.67], [2.518, 3.777, -2.67], [2.518, 6.294, -2.67], [0.0, 6.294, -2.67], [0.0, 8.812, -2.67], [-3.777, 3.777, -1.78], [1.259, 1.259, -1.78], [-1.259, 1.259, -1.78], [-1.259, 3.777, -1.78], [-1.259, 6.294, -1.78], [3.777, 3.777, -1.78], [1.259, 3.777, -1.78], [1.259, 6.294, -1.78], [-3.777, 5.036, -0.89], [1.259, 2.518, -0.89], [-1.259, 2.518, -0.89], [-1.259, 5.036, -0.89], [-1.259, 7.553, -0.89], [3.777, 5.036, -0.89], [1.259, 5.036, -0.89], [1.259, 7.553, -0.89], [-2.518, 2.518, 0.0], [-2.518, 5.036, 0.0], [0.0, 0.0, 0.0], [0.0, 2.518, 0.0], [0.0, 5.036, 0.0], [0.0, 7.553, 0.0], [2.518, 2.518, 0.0], [2.518, 5.036, 0.0], [-2.518, 3.777, 0.89], [-2.518, 6.294, 0.89], [0.0, 1.259, 0.89], [0.0, 3.777, 0.89], [0.0, 6.294, 0.89], [0.0, 8.812, 0.89], [2.518, 3.777, 0.89], [2.518, 6.294, 0.89], [-1.259, 1.259, 1.78], [-1.259, 3.777, 1.78], [-3.777, 3.777, 1.78], [1.259, 1.259, 1.78], [1.259, 3.777, 1.78], [1.259, 6.294, 1.78], [-1.259, 6.294, 1.78], [3.777, 3.777, 1.78], [-1.259, 2.518, 2.67], [-1.259, 5.036, 2.67], [-3.777, 5.036, 2.67], [1.259, 2.518, 2.67], [1.259, 5.036, 2.67], [1.259, 7.553, 2.67], [-1.259, 7.553, 2.67], [3.777, 5.036, 2.67], [0.0, 0.0, 3.561], [0.0, 2.518, 3.561], [-2.518, 2.518, 3.561], [-2.518, 5.036, 3.561], [2.518, 2.518, 3.561], [2.518, 5.036, 3.561], [0.0, 5.036, 3.561], [0.0, 7.553, 3.561], [-0.006, 6.3, 4.449], [-0.002, 3.774, 4.447], [-0.015, 8.81, 4.444], [-2.507, 6.294, 4.451], [-0.01, 1.258, 4.446], [2.525, 6.295, 4.449], [2.531, 3.777, 4.449], [-2.518, 3.776, 4.448], [-3.777, 6.297, 5.291], [-3.787, 3.774, 5.292], [1.265, 3.777, 5.296], [1.258, 6.295, 5.296], [-1.255, 6.279, 5.388], [3.778, 3.788, 5.395], [-1.259, 3.766, 5.379], [-1.258, 1.275, 5.386], [-3.78, 5.034, 6.134], [1.261, 5.036, 6.137], [1.255, 2.52, 6.142], [1.259, 7.555, 6.143], [3.783, 5.057, 6.304], [-1.258, 5.019, 6.302], [-1.262, 7.547, 6.304], [-1.266, 2.52, 6.325], [2.442, 2.519, 7.13], [0.072, 7.554, 7.131], [0.093, 2.514, 7.143], [-2.61, 5.035, 7.138], [2.431, 5.035, 7.141], [0.089, 5.031, 7.141], [-4.944, 5.038, 7.143], [2.415, 7.55, 7.148], [0.412, 8.836, 7.943], [-2.928, 6.272, 7.941], [2.102, 3.798, 7.944], [0.412, 6.271, 7.94], [0.423, 1.264, 7.978], [2.094, 6.299, 7.979], [-2.945, 3.772, 7.978], [0.423, 3.766, 7.976], [-1.259, 4.559, 9.491], [3.78, 5.524, 9.502], [1.863, 2.516, 9.726], [0.654, 7.552, 9.726], [-1.258, 8.78, 11.583], [-1.259, 6.326, 11.584], [-0.072, 2.518, 11.59], [-2.446, 2.518, 11.599], [-3.78, 5.035, 11.804], [1.255, 5.034, 11.807], [2.023, 2.517, 13.518], [0.494, 7.55, 13.521], [3.779, 5.792, 13.542], [-1.255, 4.273, 13.542], [-1.258, 8.789, 15.46], [-0.013, 2.516, 15.458], [-1.26, 6.312, 15.461], [-2.499, 2.516, 15.461], [-3.778, 5.03, 15.468], [1.261, 5.032, 15.47], [2.022, 2.515, 17.4], [0.496, 7.548, 17.398], [3.783, 5.79, 17.383], [-1.252, 4.273, 17.38]]}, "structure_relaxed_in_r2scan": {"lattice_angstrom": [[5.035, 5.035, 0.0], [-5.035, 5.035, 0.0], [3.778, 0.002, 31.616]], "species": ["Zr", "Zr", "Ga", "Ga", "Ga", "Ga", "Zr", "Zr", "Zr", "Zr", "C", "C", "C", "C", "C", "C", "C", "C", "C", "C", "C", "C", "C", "C", "C", "C", "C", "C", "C", "C", "C", "C", "C", "C", "C", "C", "C", "C", "C", "C", "C", "C", "C", "C", "C", "C", "C", "C", "C", "C", "C", "C", "C", "C", "C", "C", "C", "C", "C", "C", "C", "C", "C", "C", "C", "C", "C", "C", "C", "C", "C", "C", "C", "C", "C", "C", "C", "C", "C", "C", "C", "C", "C", "C", "C", "C", "C", "C", "C", "C", "C", "C", "C", "C", "C", "C", "C", "C", "C", "C", "C", "C", "C", "C", "C", "C", "C", "C", "C", "C", "C", "C", "C", "C", "C", "C", "C", "C", "C", "C", "C", "C", "C", "C", "C", "C", "C", "C", "C", "C", "C", "C", "C", "C", "C", "C", "C", "C", "C", "C", "C", "C", "C", "C", "C", "C", "C", "C", "C", "C", "C", "C", "C", "C", "C", "C", "C", "C", "C", "C", "C", "C", "C", "C", "C", "C", "C", "C", "C", "C", "Zr", "Zr", "Zr", "Zr", "Ga", "Ga", "Ga", "Ga", "Zr", "Zr", "Zr", "Zr", "Zr", "Zr", "Ga", "Ga", "Ga", "Ga", "Zr", "Zr", "Zr", "Zr", "Zr", "Zr"], "cartesian_positions_angstrom": [[-2.518, 5.034, -12.649], [2.518, 5.034, -12.65], [-1.194, 7.552, -12.422], [1.194, 7.552, -12.422], [-0.0, 3.761, -12.392], [-0.0, 1.272, -12.392], [1.904, 2.516, -10.582], [-1.904, 2.516, -10.582], [0.001, 5.631, -10.388], [0.0, 9.475, -10.386], [-1.683, 6.298, -8.871], [1.683, 6.299, -8.872], [-3.351, 3.772, -8.87], [3.352, 3.77, -8.872], [-1.674, 3.815, -8.84], [1.674, 3.814, -8.839], [-3.362, 6.256, -8.837], [3.361, 6.255, -8.838], [1.356, 5.044, -8.022], [1.349, 7.553, -8.039], [-1.353, 5.044, -8.02], [-1.348, 7.552, -8.038], [-3.682, 5.025, -8.019], [3.681, 5.024, -8.02], [-1.332, 2.518, -8.029], [1.334, 2.519, -8.027], [0.0, 2.52, -7.211], [0.001, 7.553, -7.221], [-0.001, 10.066, -7.2], [0.002, 5.036, -7.202], [-2.515, 7.553, -7.04], [2.516, 7.554, -7.043], [-2.516, 5.034, -7.019], [2.518, 5.036, -7.019], [0.002, 1.259, -6.283], [-0.001, 6.297, -6.29], [0.0, 3.778, -6.279], [0.003, 8.806, -6.286], [-2.514, 6.295, -6.18], [2.52, 3.776, -6.18], [-2.521, 3.774, -6.178], [2.515, 6.296, -6.18], [1.241, 6.293, -5.34], [-1.247, 1.259, -5.342], [-1.241, 6.296, -5.339], [1.243, 8.811, -5.336], [1.25, 3.776, -5.341], [-1.241, 8.809, -5.34], [-1.249, 3.778, -5.34], [1.249, 1.262, -5.341], [-1.246, 7.552, -4.45], [-1.245, 5.036, -4.451], [1.246, 7.55, -4.452], [1.245, 5.033, -4.451], [1.245, 2.519, -4.451], [-3.791, 5.038, -4.452], [3.791, 5.035, -4.452], [-1.245, 2.519, -4.454], [0.0, 0.0, -3.561], [0.0, 2.518, -3.561], [-2.518, 2.518, -3.561], [-2.518, 5.036, -3.561], [2.518, 2.518, -3.561], [2.518, 5.036, -3.561], [0.0, 5.036, -3.561], [0.0, 7.553, -3.561], [0.0, 1.259, -2.67], [0.0, 3.777, -2.67], [-2.518, 3.777, -2.67], [-2.518, 6.294, -2.67], [2.518, 3.777, -2.67], [2.518, 6.294, -2.67], [0.0, 6.294, -2.67], [0.0, 8.812, -2.67], [-3.777, 3.777, -1.78], [1.259, 1.259, -1.78], [-1.259, 1.259, -1.78], [-1.259, 3.777, -1.78], [-1.259, 6.294, -1.78], [3.777, 3.777, -1.78], [1.259, 3.777, -1.78], [1.259, 6.294, -1.78], [-3.777, 5.036, -0.89], [1.259, 2.518, -0.89], [-1.259, 2.518, -0.89], [-1.259, 5.036, -0.89], [-1.259, 7.553, -0.89], [3.777, 5.036, -0.89], [1.259, 5.036, -0.89], [1.259, 7.553, -0.89], [-2.518, 2.518, 0.0], [-2.518, 5.036, 0.0], [0.0, 0.0, 0.0], [0.0, 2.518, 0.0], [0.0, 5.036, 0.0], [0.0, 7.553, 0.0], [2.518, 2.518, 0.0], [2.518, 5.036, 0.0], [-2.518, 3.777, 0.89], [-2.518, 6.294, 0.89], [0.0, 1.259, 0.89], [0.0, 3.777, 0.89], [0.0, 6.294, 0.89], [0.0, 8.812, 0.89], [2.518, 3.777, 0.89], [2.518, 6.294, 0.89], [-1.259, 1.259, 1.78], [-1.259, 3.777, 1.78], [-3.777, 3.777, 1.78], [1.259, 1.259, 1.78], [1.259, 3.777, 1.78], [1.259, 6.294, 1.78], [-1.259, 6.294, 1.78], [3.777, 3.777, 1.78], [-1.259, 2.518, 2.67], [-1.259, 5.036, 2.67], [-3.777, 5.036, 2.67], [1.259, 2.518, 2.67], [1.259, 5.036, 2.67], [1.259, 7.553, 2.67], [-1.259, 7.553, 2.67], [3.777, 5.036, 2.67], [0.0, 0.0, 3.561], [0.0, 2.518, 3.561], [-2.518, 2.518, 3.561], [-2.518, 5.036, 3.561], [2.518, 2.518, 3.561], [2.518, 5.036, 3.561], [0.0, 5.036, 3.561], [0.0, 7.553, 3.561], [-0.005, 6.294, 4.448], [-0.012, 3.775, 4.449], [-0.007, 8.812, 4.449], [-2.509, 6.295, 4.45], [-0.01, 1.26, 4.449], [2.524, 6.296, 4.45], [2.524, 3.776, 4.45], [-2.504, 3.775, 4.451], [-3.776, 6.297, 5.293], [-3.775, 3.77, 5.294], [1.257, 3.773, 5.294], [1.257, 6.3, 5.297], [-1.256, 6.3, 5.389], [3.776, 3.773, 5.388], [-1.257, 3.778, 5.396], [-1.26, 1.258, 5.389], [-3.778, 5.035, 6.128], [1.26, 5.036, 6.13], [1.249, 2.517, 6.155], [1.268, 7.554, 6.161], [3.779, 5.036, 6.306], [-1.258, 5.039, 6.308], [-1.26, 7.555, 6.326], [-1.258, 2.516, 6.319], [2.438, 2.519, 7.137], [0.076, 7.554, 7.138], [0.084, 2.519, 7.151], [-2.613, 5.026, 7.128], [2.426, 5.043, 7.128], [0.096, 5.028, 7.129], [-4.94, 5.044, 7.129], [2.436, 7.552, 7.153], [0.413, 8.85, 7.95], [-2.93, 6.256, 7.949], [2.105, 3.816, 7.95], [0.413, 6.257, 7.95], [0.425, 1.263, 7.98], [2.093, 6.295, 7.981], [-2.943, 3.773, 7.981], [0.426, 3.774, 7.981], [-1.259, 4.442, 9.496], [3.779, 5.633, 9.498], [1.874, 2.518, 9.692], [0.646, 7.554, 9.692], [-1.258, 8.799, 11.501], [-1.258, 6.308, 11.502], [-0.064, 2.518, 11.532], [-2.452, 2.519, 11.533], [-3.776, 5.036, 11.76], [1.26, 5.036, 11.761], [2.007, 2.518, 13.403], [0.513, 7.554, 13.404], [3.778, 5.784, 13.454], [-1.258, 4.289, 13.454], [-1.257, 8.788, 15.363], [-0.01, 2.518, 15.362], [-1.258, 6.319, 15.363], [-2.505, 2.518, 15.362], [-3.775, 5.036, 15.363], [1.26, 5.036, 15.362], [2.006, 2.519, 17.322], [0.514, 7.553, 17.321], [3.778, 5.783, 17.272], [-1.257, 4.288, 17.272]]}}, {"contact_face": "(100)", "contact_strains_percent": [-2.9, -3.9], "area_angstrom2": 50.7, "formula": "C161Ga16Zr28", "electron_barrier_eV": 3.94, "hole_barrier_eV": 1.36, "interface_energy_J_per_m2": 3.34, "rough_electron_barriers_at_the_semiconductors_upper_and_lower_faces_from_the_field_in_its_middle_eV": [3.99, 3.89], "k_mesh": [4, 4, 1], "largest_force_eV_per_angstrom": 0.32, "relaxation_settled": true, "thickest_mixed_layer_angstrom": 2.6, "contact_atoms": 44, "contact_atoms_over_3.6_angstrom_from_the_semiconductors": 26, "structure_from_the_learned_potential": {"lattice_angstrom": [[5.035, 5.035, 0.0], [-5.035, 5.035, 0.0], [1.247, -2.536, 35.837]], "species": ["Zr", "Zr", "Ga", "Ga", "Zr", "Zr", "Zr", "Zr", "C", "C", "C", "C", "C", "C", "C", "C", "C", "C", "C", "C", "C", "C", "C", "C", "C", "C", "C", "C", "C", "C", "C", "C", "C", "C", "C", "C", "C", "C", "C", "C", "C", "C", "C", "C", "C", "C", "C", "C", "C", "C", "C", "C", "C", "C", "C", "C", "C", "C", "C", "C", "C", "C", "C", "C", "C", "C", "C", "C", "C", "C", "C", "C", "C", "C", "C", "C", "C", "C", "C", "C", "C", "C", "C", "C", "C", "C", "C", "C", "C", "C", "C", "C", "C", "C", "C", "C", "C", "C", "C", "C", "C", "C", "C", "C", "C", "C", "C", "C", "C", "C", "C", "C", "C", "C", "C", "C", "C", "C", "C", "C", "C", "C", "C", "C", "C", "C", "C", "C", "C", "C", "C", "C", "C", "C", "C", "C", "C", "C", "C", "C", "C", "C", "C", "C", "C", "C", "C", "C", "C", "C", "C", "C", "C", "C", "C", "C", "C", "C", "C", "C", "C", "C", "C", "C", "C", "C", "C", "C", "Zr", "Zr", "Zr", "Zr", "Ga", "Ga", "Zr", "C", "Zr", "Ga", "Ga", "Zr", "Zr", "Zr", "Zr", "Ga", "Ga", "Zr", "Zr", "Ga", "Ga", "Zr", "Zr", "Zr", "Zr", "Ga", "Ga", "Zr", "Zr", "Ga", "Ga", "Zr", "Zr", "Zr", "Zr", "Ga", "Ga"], "cartesian_positions_angstrom": [[-1.988, 5.352, -12.772], [0.259, 3.055, -12.711], [2.297, 4.873, -11.891], [-0.168, 7.368, -11.836], [2.495, 7.554, -10.747], [2.431, 2.474, -10.539], [4.941, 4.983, -10.43], [0.009, 5.075, -10.191], [3.371, 6.307, -8.876], [-3.374, 3.772, -8.87], [1.695, 6.31, -8.861], [-1.686, 3.775, -8.862], [3.386, 3.776, -8.845], [-3.412, 6.274, -8.844], [1.67, 3.775, -8.83], [-1.666, 6.286, -8.835], [3.694, 5.04, -8.052], [1.354, 5.039, -8.042], [-3.694, 5.03, -8.042], [1.351, 7.552, -8.028], [-1.366, 5.034, -8.033], [-1.346, 2.524, -8.033], [-1.344, 7.55, -8.009], [1.337, 2.514, -8.017], [0.003, 7.553, -7.202], [-0.001, 10.079, -7.204], [-0.005, 5.033, -7.194], [-0.007, 2.52, -7.209], [2.512, 2.517, -7.025], [2.521, 5.045, -7.033], [-2.515, 2.523, -7.028], [-2.527, 5.027, -7.026], [0.007, 6.293, -6.28], [-0.002, 8.821, -6.281], [-0.004, 3.776, -6.277], [-0.0, 1.264, -6.279], [2.519, 6.3, -6.177], [2.517, 3.778, -6.181], [-2.514, 6.293, -6.18], [-2.52, 3.777, -6.176], [1.248, 1.259, -5.337], [-1.249, 3.778, -5.334], [-1.241, 6.292, -5.337], [1.242, 3.776, -5.339], [1.246, 6.286, -5.336], [1.243, 8.81, -5.338], [-1.243, 1.26, -5.337], [-1.245, 8.816, -5.339], [1.246, 7.547, -4.452], [1.249, 5.032, -4.446], [1.246, 2.518, -4.445], [-1.244, 7.556, -4.45], [3.788, 5.036, -4.448], [-1.246, 5.035, -4.446], [-1.247, 2.518, -4.448], [-3.789, 5.034, -4.448], [0.0, 0.0, -3.561], [0.0, 2.518, -3.561], [-2.518, 2.518, -3.561], [-2.518, 5.036, -3.561], [2.518, 2.518, -3.561], [2.518, 5.036, -3.561], [0.0, 5.036, -3.561], [0.0, 7.553, -3.561], [0.0, 1.259, -2.67], [0.0, 3.777, -2.67], [-2.518, 3.777, -2.67], [-2.518, 6.294, -2.67], [2.518, 3.777, -2.67], [2.518, 6.294, -2.67], [0.0, 6.294, -2.67], [0.0, 8.812, -2.67], [-3.777, 3.777, -1.78], [1.259, 1.259, -1.78], [-1.259, 1.259, -1.78], [-1.259, 3.777, -1.78], [-1.259, 6.294, -1.78], [3.777, 3.777, -1.78], [1.259, 3.777, -1.78], [1.259, 6.294, -1.78], [-3.777, 5.036, -0.89], [1.259, 2.518, -0.89], [-1.259, 2.518, -0.89], [-1.259, 5.036, -0.89], [-1.259, 7.553, -0.89], [3.777, 5.036, -0.89], [1.259, 5.036, -0.89], [1.259, 7.553, -0.89], [-2.518, 2.518, 0.0], [-2.518, 5.036, 0.0], [0.0, 0.0, 0.0], [0.0, 2.518, 0.0], [0.0, 5.036, 0.0], [0.0, 7.553, 0.0], [2.518, 2.518, 0.0], [2.518, 5.036, 0.0], [-2.518, 3.777, 0.89], [-2.518, 6.294, 0.89], [0.0, 1.259, 0.89], [0.0, 3.777, 0.89], [0.0, 6.294, 0.89], [0.0, 8.812, 0.89], [2.518, 3.777, 0.89], [2.518, 6.294, 0.89], [-1.259, 1.259, 1.78], [-1.259, 3.777, 1.78], [-3.777, 3.777, 1.78], [1.259, 1.259, 1.78], [1.259, 3.777, 1.78], [1.259, 6.294, 1.78], [-1.259, 6.294, 1.78], [3.777, 3.777, 1.78], [-1.259, 2.518, 2.67], [-1.259, 5.036, 2.67], [-3.777, 5.036, 2.67], [1.259, 2.518, 2.67], [1.259, 5.036, 2.67], [1.259, 7.553, 2.67], [-1.259, 7.553, 2.67], [3.777, 5.036, 2.67], [0.0, 0.0, 3.561], [0.0, 2.518, 3.561], [-2.518, 2.518, 3.561], [-2.518, 5.036, 3.561], [2.518, 2.518, 3.561], [2.518, 5.036, 3.561], [0.0, 5.036, 3.561], [0.0, 7.553, 3.561], [-0.007, 8.813, 4.451], [-2.512, 6.293, 4.447], [-0.003, 6.291, 4.446], [-0.009, 3.78, 4.447], [2.533, 6.294, 4.446], [2.521, 3.775, 4.449], [-0.01, 1.258, 4.452], [-2.502, 3.781, 4.45], [1.253, 3.776, 5.297], [1.262, 6.292, 5.292], [1.259, 1.26, 5.299], [1.264, 8.812, 5.295], [3.778, 6.285, 5.394], [-1.255, 3.787, 5.401], [-1.263, 8.805, 5.383], [-1.258, 6.304, 5.383], [1.263, 7.549, 6.136], [-3.77, 5.042, 6.144], [1.251, 5.03, 6.142], [1.257, 2.52, 6.144], [3.778, 5.024, 6.302], [-1.254, 2.519, 6.312], [-1.261, 5.051, 6.327], [-1.261, 7.554, 6.32], [0.083, 7.549, 7.123], [2.435, 7.557, 7.123], [2.42, 5.033, 7.136], [-4.943, 5.042, 7.143], [0.085, 2.521, 7.145], [2.431, 2.518, 7.139], [-2.608, 5.043, 7.166], [0.086, 5.029, 7.165], [0.399, 8.815, 7.926], [2.113, 6.283, 7.93], [-2.931, 3.786, 7.944], [0.383, 6.28, 7.961], [0.43, 1.271, 7.965], [2.107, 3.769, 7.973], [-2.919, 6.307, 7.986], [0.417, 3.776, 7.994], [3.788, 5.035, 9.284], [1.289, 7.56, 9.614], [-1.261, 5.04, 9.732], [1.248, 2.492, 9.833], [-1.398, 2.22, 10.952], [-4.095, 4.861, 11.009], [-0.847, 7.88, 11.864], [-0.747, 5.545, 11.878], [1.572, 5.504, 11.927], [-0.164, 3.541, 12.629], [-2.762, 6.133, 12.635], [-0.506, 0.776, 13.2], [-2.974, 3.319, 13.087], [2.092, 3.359, 14.266], [-0.495, 5.816, 14.244], [2.277, 6.143, 14.694], [-0.163, 8.581, 14.678], [-0.794, 2.952, 15.572], [-3.358, 5.514, 15.569], [1.056, 4.886, 16.501], [-1.42, 7.364, 16.497], [3.844, 5.114, 16.887], [1.363, 7.671, 16.92], [1.374, 2.642, 18.03], [-1.199, 5.107, 18.035], [-1.414, 2.322, 18.437], [-3.985, 4.895, 18.44], [1.642, 5.545, 19.382], [-0.768, 7.95, 19.381], [-0.169, 3.562, 20.243], [-2.745, 6.135, 20.256], [-0.495, 0.77, 20.676], [-2.938, 3.364, 20.66], [2.075, 3.356, 21.783], [-0.546, 5.749, 21.844], [2.253, 6.178, 22.318], [-0.133, 8.556, 22.294]]}, "structure_relaxed_in_r2scan": {"lattice_angstrom": [[5.035, 5.035, 0.0], [-5.035, 5.035, 0.0], [1.184, -2.625, 35.705]], "species": ["Zr", "Zr", "Ga", "Ga", "Zr", "Zr", "Zr", "Zr", "C", "C", "C", "C", "C", "C", "C", "C", "C", "C", "C", "C", "C", "C", "C", "C", "C", "C", "C", "C", "C", "C", "C", "C", "C", "C", "C", "C", "C", "C", "C", "C", "C", "C", "C", "C", "C", "C", "C", "C", "C", "C", "C", "C", "C", "C", "C", "C", "C", "C", "C", "C", "C", "C", "C", "C", "C", "C", "C", "C", "C", "C", "C", "C", "C", "C", "C", "C", "C", "C", "C", "C", "C", "C", "C", "C", "C", "C", "C", "C", "C", "C", "C", "C", "C", "C", "C", "C", "C", "C", "C", "C", "C", "C", "C", "C", "C", "C", "C", "C", "C", "C", "C", "C", "C", "C", "C", "C", "C", "C", "C", "C", "C", "C", "C", "C", "C", "C", "C", "C", "C", "C", "C", "C", "C", "C", "C", "C", "C", "C", "C", "C", "C", "C", "C", "C", "C", "C", "C", "C", "C", "C", "C", "C", "C", "C", "C", "C", "C", "C", "C", "C", "C", "C", "C", "C", "C", "C", "C", "C", "Zr", "Zr", "Zr", "Zr", "Ga", "Ga", "Zr", "C", "Zr", "Ga", "Ga", "Zr", "Zr", "Zr", "Zr", "Ga", "Ga", "Zr", "Zr", "Ga", "Ga", "Zr", "Zr", "Zr", "Zr", "Ga", "Ga", "Zr", "Zr", "Ga", "Ga", "Zr", "Zr", "Zr", "Zr", "Ga", "Ga"], "cartesian_positions_angstrom": [[-1.86, 5.398, -12.783], [0.333, 3.16, -12.752], [2.303, 4.916, -11.849], [-0.127, 7.398, -11.776], [2.584, 7.612, -10.762], [2.437, 2.496, -10.547], [4.959, 4.976, -10.371], [-0.001, 5.075, -10.141], [3.362, 6.305, -8.883], [-3.375, 3.774, -8.883], [1.69, 6.306, -8.872], [-1.68, 3.783, -8.875], [3.372, 3.78, -8.853], [-3.395, 6.273, -8.849], [1.669, 3.782, -8.84], [-1.675, 6.284, -8.846], [3.689, 5.042, -8.039], [1.361, 5.042, -8.022], [-3.69, 5.024, -8.031], [1.345, 7.554, -8.039], [-1.365, 5.034, -8.017], [-1.344, 2.526, -8.04], [-1.344, 7.55, -8.024], [1.334, 2.517, -8.021], [0.001, 7.553, -7.218], [-0.002, 10.067, -7.211], [-0.001, 5.041, -7.199], [-0.007, 2.519, -7.218], [2.515, 2.517, -7.036], [2.523, 5.039, -7.03], [-2.517, 2.525, -7.043], [-2.526, 5.038, -7.026], [0.005, 6.299, -6.284], [0.004, 8.811, -6.286], [-0.009, 3.776, -6.285], [-0.005, 1.257, -6.291], [2.518, 6.299, -6.187], [2.518, 3.777, -6.18], [-2.519, 6.296, -6.177], [-2.518, 3.781, -6.185], [1.24, 1.263, -5.346], [-1.251, 3.778, -5.34], [-1.243, 6.298, -5.344], [1.241, 3.775, -5.346], [1.248, 6.293, -5.342], [1.25, 8.812, -5.343], [-1.246, 1.26, -5.346], [-1.242, 8.807, -5.346], [1.244, 7.552, -4.454], [1.248, 5.034, -4.454], [1.246, 2.518, -4.45], [-1.245, 7.553, -4.45], [3.788, 5.034, -4.456], [-1.248, 5.038, -4.453], [-1.244, 2.517, -4.452], [-3.788, 5.038, -4.454], [0.0, 0.0, -3.561], [0.0, 2.518, -3.561], [-2.518, 2.518, -3.561], [-2.518, 5.036, -3.561], [2.518, 2.518, -3.561], [2.518, 5.036, -3.561], [0.0, 5.036, -3.561], [0.0, 7.553, -3.561], [0.0, 1.259, -2.67], [0.0, 3.777, -2.67], [-2.518, 3.777, -2.67], [-2.518, 6.294, -2.67], [2.518, 3.777, -2.67], [2.518, 6.294, -2.67], [0.0, 6.294, -2.67], [0.0, 8.812, -2.67], [-3.777, 3.777, -1.78], [1.259, 1.259, -1.78], [-1.259, 1.259, -1.78], [-1.259, 3.777, -1.78], [-1.259, 6.294, -1.78], [3.777, 3.777, -1.78], [1.259, 3.777, -1.78], [1.259, 6.294, -1.78], [-3.777, 5.036, -0.89], [1.259, 2.518, -0.89], [-1.259, 2.518, -0.89], [-1.259, 5.036, -0.89], [-1.259, 7.553, -0.89], [3.777, 5.036, -0.89], [1.259, 5.036, -0.89], [1.259, 7.553, -0.89], [-2.518, 2.518, 0.0], [-2.518, 5.036, 0.0], [0.0, 0.0, 0.0], [0.0, 2.518, 0.0], [0.0, 5.036, 0.0], [0.0, 7.553, 0.0], [2.518, 2.518, 0.0], [2.518, 5.036, 0.0], [-2.518, 3.777, 0.89], [-2.518, 6.294, 0.89], [0.0, 1.259, 0.89], [0.0, 3.777, 0.89], [0.0, 6.294, 0.89], [0.0, 8.812, 0.89], [2.518, 3.777, 0.89], [2.518, 6.294, 0.89], [-1.259, 1.259, 1.78], [-1.259, 3.777, 1.78], [-3.777, 3.777, 1.78], [1.259, 1.259, 1.78], [1.259, 3.777, 1.78], [1.259, 6.294, 1.78], [-1.259, 6.294, 1.78], [3.777, 3.777, 1.78], [-1.259, 2.518, 2.67], [-1.259, 5.036, 2.67], [-3.777, 5.036, 2.67], [1.259, 2.518, 2.67], [1.259, 5.036, 2.67], [1.259, 7.553, 2.67], [-1.259, 7.553, 2.67], [3.777, 5.036, 2.67], [0.0, 0.0, 3.561], [0.0, 2.518, 3.561], [-2.518, 2.518, 3.561], [-2.518, 5.036, 3.561], [2.518, 2.518, 3.561], [2.518, 5.036, 3.561], [0.0, 5.036, 3.561], [0.0, 7.553, 3.561], [-0.007, 8.811, 4.45], [-2.506, 6.295, 4.454], [-0.007, 6.293, 4.451], [-0.005, 3.776, 4.452], [2.523, 6.295, 4.449], [2.527, 3.775, 4.452], [-0.004, 1.261, 4.448], [-2.51, 3.776, 4.45], [1.259, 3.774, 5.302], [1.257, 6.288, 5.296], [1.26, 1.258, 5.298], [1.26, 8.813, 5.297], [3.78, 6.301, 5.381], [-1.257, 3.774, 5.389], [-1.258, 8.812, 5.389], [-1.257, 6.289, 5.395], [1.257, 7.548, 6.147], [-3.767, 5.039, 6.142], [1.252, 5.03, 6.144], [1.259, 2.515, 6.16], [3.777, 5.043, 6.298], [-1.255, 2.519, 6.316], [-1.256, 5.028, 6.324], [-1.262, 7.551, 6.316], [0.073, 7.548, 7.129], [2.44, 7.552, 7.126], [2.419, 5.033, 7.125], [-4.935, 5.044, 7.127], [0.08, 2.517, 7.154], [2.44, 2.512, 7.147], [-2.601, 5.039, 7.149], [0.088, 5.03, 7.156], [0.396, 8.818, 7.935], [2.122, 6.28, 7.947], [-2.91, 3.783, 7.954], [0.386, 6.281, 7.976], [0.42, 1.263, 7.982], [2.102, 3.773, 7.977], [-2.927, 6.294, 7.995], [0.414, 3.778, 7.999], [3.764, 4.999, 9.247], [1.298, 7.581, 9.603], [-1.288, 5.028, 9.755], [1.308, 2.536, 9.825], [-1.358, 2.211, 10.922], [-4.093, 4.891, 10.988], [-0.806, 7.902, 11.861], [-0.716, 5.56, 11.89], [1.625, 5.531, 11.901], [-0.124, 3.558, 12.563], [-2.729, 6.141, 12.574], [-0.506, 0.775, 13.161], [-2.926, 3.339, 13.027], [2.118, 3.372, 14.254], [-0.491, 5.79, 14.231], [2.281, 6.169, 14.654], [-0.12, 8.572, 14.639], [-0.736, 2.922, 15.525], [-3.363, 5.539, 15.526], [1.062, 4.924, 16.471], [-1.364, 7.346, 16.463], [3.849, 5.091, 16.815], [1.41, 7.703, 16.916], [1.425, 2.67, 17.951], [-1.19, 5.097, 18.027], [-1.355, 2.294, 18.38], [-3.991, 4.932, 18.39], [1.649, 5.554, 19.327], [-0.74, 7.944, 19.324], [-0.118, 3.499, 20.181], [-2.787, 6.171, 20.188], [-0.558, 0.696, 20.668], [-2.9, 3.38, 20.549], [2.158, 3.437, 21.72], [-0.578, 5.699, 21.752], [2.161, 6.278, 22.356], [-0.014, 8.446, 22.351]]}}], "notes_on_the_results": {"notes": ["in 1 of its 2 cells the two crystals have mixed, so the interface isn't abrupt: the barrier there is that of the mixed layer found, and not of the contact's own crystal and face, and the interface energy includes the heat of that reaction, as far as this thin cell and short search let it go", "the search could add or remove atoms at the chemical potentials given, as if from a reservoir, and the interface energy includes what that gained; had the two crystals been their only source, with pure elements left over, the same cells would give 3.45 J/m², or less if those elements reacted in turn"]}, "run_times": ["structure search with the learned potential PET-MAD, 3 runs (194 to 240 atoms): 799 to 1,386 s each on 16 vCPUs (AMD EPYC, Intel Xeon).", "r²SCAN relaxation in our DFT code, 2 runs (194 to 205 atoms): 229 to 493 s each on 16 vCPUs (Intel Xeon).", "r²SCAN single point in our DFT code (194 atoms): 415 s on 16 vCPUs (Intel Xeon).", "r²SCAN single point in our DFT code (205 atoms): 139 s on 16 vCPUs (Intel Xeon)."]}